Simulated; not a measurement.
{"material": "amorphous SiO₂/largely crystalline HfO₂ with an oxide layer of 50% B and 50% La", "family": "dipole layers between amorphous silica and largely crystalline hafnia", "design": {"dopant": "B", "codopant": "La", "share": 50}, "added_cations_1e14_per_cm2": {"B": 3.63, "La": 3.63}, "method": "Learned potentials made this structure. NEP89 quenched the two films, and PET-MAD relaxed them, and then, with every mass set to 25 u, melted the middle of the stack at 5000 K, held it at 3200 K for 4.5 ps, cooled it to 1400 K in 9 ps and then to 100 K, and relaxed it. r²SCAN at 500 eV (PAW, Γ point, dipole correction) then relaxed it for up to 12 steps, towards 0.12 eV/Å. Atoms tagged 0 stayed where the potentials put them, and those tagged 2 moved as one body. The undoped stacks' and crystalline oxides' values were calculated beforehand in the DFT code, with the same PAW files. A threshold shift is the vacuum step of a blank, which is the same stack with a layer of HfO₂, less this stack's.", "check_against_measurements": "This method missed its check: for six elements, differences between mean shifts were 0.32 V off, where 0.25 was allowed and predicting no change gives 0.44. That supports a large change's direction, and not its size. The other quantities are unchecked.", "limits": "There is no silicon channel, gate metal or fixed charge, and the layer was put at the interface by hand. The potentials have no explicit long-range electrostatics. PET-MAD's energies favour large dipoles more than r²SCAN's do, so it probably exaggerates differences between layers. The slab's free faces can set its gap. The melt's height is fixed by an assumed volume for each oxide, which the added thickness mostly repeats.", "note": "This is one small glass. Its step scatters from glass to glass by 0.6 to 1.2 V, depending on the layer, so only the mean of many is a prediction. A state's shares are as the DFT code divides it among the atoms, and another division would give other shares.", "zero_of_the_shifts": "The blank only adds HfO₂ to HfO₂, which should shift nothing, yet its vacuum step lies 0.26 ± 0.05 V from that of the stack with no layer, for an unknown cause. So the zero of these shifts is unsure by about that much, and those from the blank were mostly more negative than the measured ones.", "threshold_shift_of_all_cells_V": {"mean": -0.439, "standard_error": 0.071, "cells": 127, "mean_from_the_stack_with_no_layer": -0.179}, "r2SCAN": {"vacuum_step_hafnia_less_silica_eV": -1.607, "slab_gap_eV": 4.38, "highest_filled_state_shares": {"Si": 0.0, "O": 0.95, "Hf": 0.02, "B": 0.01, "La": 0.02}, "lowest_empty_state_shares": {"Si": 0.0, "O": 0.4, "Hf": 0.6, "B": 0.0, "La": 0.0}, "threshold_shift_V": -0.698, "largest_force_left_eV_per_angstrom": 0.088, "dopants": {"B": {"effective_coordination_number": 3.14, "oxygen_bond_angstrom": 1.395, "share_of_its_oxygens_on_Si": 0.46, "share_of_its_oxygens_on_Hf": 0.46}, "La": {"effective_coordination_number": 5.48, "oxygen_bond_angstrom": 2.44, "share_of_its_oxygens_on_Si": 0.45, "share_of_its_oxygens_on_Hf": 0.55}}, "Si_O_Si_bridges": 39, "oxygens_on_one_Si": 19, "O_O_bonds": 0}, "structure_from_the_learned_potentials": {"cell_angstrom": [10.5, 10.5, 29.0], "elements": "Si O Si Si Si O O Si O O Si O O O O O Si O Si O O O O Si O Si Si O O O O Si O O O Si Si Si O O O Si Si Si Si O Si O O O O O O Si O O Si O O O O O O O O O Si O O Si O O Hf Hf O O O O Hf O Hf O O O O O O O Hf O O O O Hf Hf O O O Hf Hf O O Hf Hf O O O Hf O O O O O O O Hf Hf O Hf O O O O O O O O Hf O Hf O Hf Hf O O Hf O Hf O Hf O Hf Hf O O O O O O B La B O O B La La O O O B O La O", "tags": "00010100000110000111010101100011010000111011011010101100001101001110101121222121112211121121222212212221221122112221221111221112121121122122111111111111111111111111", "positions_angstrom": [[4.517, 4.554, 6.153], [3.075, 4.313, 6.846], [4.161, 9.939, 6.17], [7.323, 8.554, 12.454], [8.043, 7.101, 6.236], [4.091, 0.78, 10.241], [4.951, 3.144, 5.496], [3.866, 0.668, 8.651], [1.1, 3.578, 8.513], [8.564, 9.489, 8.602], [5.426, 1.963, 6.514], [9.569, 0.703, 10.658], [9.941, 8.522, 10.551], [9.339, 2.092, 8.241], [1.422, 2.11, 6.406], [8.844, 5.83, 5.639], [1.598, 0.598, 6.986], [7.636, 9.58, 11.228], [3.806, 0.726, 11.87], [6.295, 7.405, 11.977], [9.036, 8.365, 6.298], [5.339, 9.154, 15.585], [6.899, 2.22, 7.079], [3.74, 9.344, 19.024], [2.257, 0.732, 8.465], [6.694, 6.097, 11.008], [8.935, 9.77, 10.206], [7.51, 6.721, 7.733], [4.508, 1.939, 7.867], [8.569, 0.456, 6.344], [0.735, 2.349, 12.078], [9.493, 7.172, 11.336], [5.689, 4.797, 7.26], [9.509, 4.514, 15.731], [2.621, 10.382, 5.951], [6.006, 6.187, 8.032], [9.541, 4.578, 6.355], [8.461, 1.982, 6.86], [6.469, 4.72, 11.736], [5.832, 6.155, 9.625], [8.286, 6.382, 10.625], [9.264, 9.726, 7.134], [1.884, 3.095, 12.96], [0.918, 10.014, 15.241], [1.624, 3.633, 6.96], [8.695, 2.262, 12.716], [9.75, 2.125, 11.504], [5.227, 0.574, 5.698], [8.788, 7.76, 12.744], [0.638, 4.596, 6.096], [2.123, 4.746, 12.665], [5.017, 7.252, 7.311], [3.83, 1.152, 15.83], [4.726, 8.103, 16.672], [9.304, 4.631, 7.988], [4.519, 5.859, 5.162], [5.155, 7.275, 5.685], [0.322, 10.137, 7.179], [10.071, 0.077, 14.602], [7.102, 9.116, 13.962], [6.736, 7.377, 5.301], [1.292, 6.835, 17.959], [4.384, 8.617, 5.264], [4.37, 9.854, 7.81], [2.334, 7.585, 12.582], [9.608, 3.364, 10.422], [1.416, 6.233, 12.861], [8.979, 3.137, 5.838], [1.93, 9.318, 14.193], [10.008, 3.449, 8.873], [3.182, 2.189, 12.449], [0.242, 6.261, 11.717], [3.742, 2.846, 22.318], [1.666, 5.943, 19.692], [8.985, 1.435, 21.832], [3.744, 1.474, 23.792], [1.994, 3.964, 22.016], [3.812, 0.088, 20.196], [0.243, 2.849, 22.313], [5.586, 2.368, 18.076], [5.567, 1.096, 19.756], [8.584, 5.163, 17.841], [5.49, 1.435, 21.832], [3.739, 6.734, 23.763], [7.598, 9.337, 16.273], [10.444, 5.101, 20.036], [7.304, 0.059, 19.823], [1.997, 9.22, 22.004], [5.528, 6.495, 19.635], [8.658, 2.302, 18.003], [7.242, 4.294, 23.836], [3.754, 2.588, 20.154], [3.738, 4.292, 23.838], [0.245, 8.104, 22.284], [5.49, 5.442, 23.402], [8.99, 3.961, 22.021], [1.54, 0.645, 16.24], [3.748, 9.53, 23.822], [8.995, 0.179, 23.41], [5.422, 2.3, 15.918], [5.49, 3.962, 22.026], [0.244, 4.294, 23.831], [7.245, 8.1, 22.288], [3.839, 3.829, 18.487], [0.241, 6.734, 23.756], [5.488, 6.689, 21.81], [2.762, 1.835, 17.852], [7.276, 3.754, 18.527], [5.499, 9.218, 22.007], [1.994, 6.694, 21.806], [3.47, 8.68, 17.491], [1.943, 4.347, 18.357], [7.239, 1.476, 23.793], [0.246, 9.531, 23.822], [0.244, 1.475, 23.783], [8.983, 1.286, 19.646], [3.746, 8.101, 22.286], [7.239, 6.734, 23.764], [5.61, 5.248, 15.893], [3.77, 5.418, 19.813], [0.323, 2.042, 20.085], [0.758, 6.387, 14.34], [8.986, 6.69, 21.807], [7.249, 9.531, 23.827], [7.219, 2.546, 20.2], [5.459, 3.813, 14.499], [0.206, 7.736, 20.15], [1.994, 5.442, 23.395], [7.205, 5.276, 19.99], [7.239, 2.848, 22.319], [9.468, 10.12, 18.636], [8.956, 6.332, 19.646], [8.992, 5.442, 23.397], [3.961, 8.027, 20.009], [5.578, 5.04, 18.065], [5.497, 0.18, 23.411], [1.998, 1.437, 21.83], [2.135, 1.261, 19.736], [8.994, 9.219, 22.005], [1.997, 0.18, 23.408], [8.985, 7.709, 18.048], [0.41, 8.649, 18.305], [7.436, 9.079, 18.414], [7.218, 7.845, 20.064], [7.195, 3.79, 16.417], [2.902, 9.88, 12.12], [5.238, 0.684, 12.55], [6.888, 1.489, 14.942], [5.876, 7.618, 17.796], [2.732, 1.208, 16.604], [1.446, 4.856, 16.07], [6.657, 9.295, 15.277], [3.979, 3.971, 16.457], [1.448, 3.078, 14.519], [8.344, 4.928, 16.404], [6.358, 2.64, 12.627], [9.216, 7.614, 15.197], [4.338, 6.774, 15.825], [1.971, 9.834, 18.994], [7.552, 6.032, 15.751], [2.394, 8.924, 12.957], [0.436, 8.816, 16.261], [9.098, 2.078, 15.266], [5.308, 9.966, 18.508]]}, "structure_after_r2SCAN": {"cell_angstrom": [10.5, 10.5, 29.0], "elements": "Si O Si Si Si O O Si O O Si O O O O O Si O Si O O O O Si O Si Si O O O O Si O O O Si Si Si O O O Si Si Si Si O Si O O O O O O Si O O Si O O O O O O O O O Si O O Si O O Hf Hf O O O O Hf O Hf O O O O O O O Hf O O O O Hf Hf O O O Hf Hf O O Hf Hf O O O Hf O O O O O O O Hf Hf O Hf O O O O O O O O Hf O Hf O Hf Hf O O Hf O Hf O Hf O Hf Hf O O O O O O B La B O O B La La O O O B O La O", "tags": "00010100000110000111010101100011010000111011011010101100001101001110101121222121112211121121222212212221221122112221221111221112121121122122111111111111111111111111", "positions_angstrom": [[4.517, 4.554, 6.153], [3.075, 4.313, 6.846], [4.161, 9.939, 6.17], [7.688, 8.217, 12.332], [8.043, 7.101, 6.236], [4.26, 0.696, 10.194], [4.951, 3.144, 5.496], [3.866, 0.668, 8.651], [1.1, 3.578, 8.513], [8.564, 9.489, 8.602], [5.426, 1.963, 6.514], [9.836, 0.496, 10.505], [10.157, 8.288, 10.287], [9.339, 2.092, 8.241], [1.422, 2.11, 6.406], [8.844, 5.83, 5.639], [1.598, 0.598, 6.986], [7.929, 9.349, 11.202], [4.097, 0.422, 11.806], [6.625, 7.091, 11.91], [9.036, 8.365, 6.298], [5.752, 8.581, 15.365], [6.899, 2.22, 7.079], [4.167, 8.648, 18.731], [2.257, 0.732, 8.465], [6.953, 5.846, 10.859], [9.155, 9.575, 10.126], [7.51, 6.721, 7.733], [4.508, 1.939, 7.867], [8.569, 0.456, 6.344], [1.117, 2.105, 11.677], [9.788, 6.89, 11.045], [5.689, 4.797, 7.26], [9.948, 3.983, 15.461], [2.621, 10.382, 5.951], [6.006, 6.187, 8.032], [9.541, 4.578, 6.355], [8.461, 1.982, 6.86], [6.795, 4.413, 11.491], [5.918, 6.057, 9.621], [8.526, 6.136, 10.379], [9.264, 9.726, 7.134], [2.161, 2.755, 12.739], [1.308, 9.436, 14.979], [1.624, 3.633, 6.96], [9.13, 1.917, 12.65], [10.07, 1.895, 11.345], [5.227, 0.574, 5.698], [9.156, 7.412, 12.493], [0.638, 4.596, 6.096], [2.413, 4.398, 12.462], [5.017, 7.252, 7.311], [4.175, 0.516, 15.478], [5.158, 7.454, 16.38], [9.304, 4.631, 7.988], [4.519, 5.859, 5.162], [5.155, 7.275, 5.685], [0.322, 10.137, 7.179], [10.439, -0.59, 14.318], [7.571, 8.694, 13.853], [6.736, 7.377, 5.301], [1.716, 6.174, 17.624], [4.384, 8.617, 5.264], [4.37, 9.854, 7.81], [2.695, 7.19, 12.273], [9.679, 3.222, 10.431], [1.708, 5.895, 12.546], [8.979, 3.137, 5.838], [2.408, 8.825, 13.984], [10.008, 3.449, 8.873], [3.468, 1.826, 12.431], [0.569, 5.979, 11.352], [4.182, 2.098, 21.984], [2.098, 5.249, 19.352], [9.426, 0.688, 21.498], [4.184, 0.726, 23.458], [2.435, 3.216, 21.681], [4.238, -0.606, 19.887], [0.684, 2.102, 21.979], [6.014, 1.678, 17.705], [5.985, 0.42, 19.413], [8.958, 4.535, 17.543], [5.931, 0.688, 21.498], [4.18, 5.986, 23.429], [7.99, 8.829, 16.134], [10.88, 4.4, 19.677], [7.739, -0.599, 19.525], [2.438, 8.473, 21.67], [5.953, 5.771, 19.31], [9.119, 1.667, 17.68], [7.683, 3.547, 23.502], [4.196, 1.888, 19.813], [4.179, 3.544, 23.504], [0.686, 7.356, 21.95], [5.931, 4.694, 23.067], [9.431, 3.213, 21.687], [1.863, 0.125, 15.954], [4.189, 8.782, 23.488], [9.436, -0.568, 23.075], [5.806, 1.629, 15.535], [5.931, 3.214, 21.692], [0.685, 3.546, 23.496], [7.686, 7.353, 21.954], [4.247, 3.137, 18.118], [0.682, 5.986, 23.422], [5.928, 5.941, 21.476], [3.206, 1.181, 17.55], [7.689, 3.072, 18.182], [5.94, 8.471, 21.672], [2.435, 5.946, 21.471], [3.89, 8.009, 17.198], [2.372, 3.704, 17.967], [7.68, 0.728, 23.459], [0.687, 8.784, 23.488], [0.685, 0.727, 23.449], [9.422, 0.629, 19.322], [4.187, 7.354, 21.951], [7.68, 5.986, 23.43], [6.045, 4.609, 15.576], [4.193, 4.701, 19.483], [0.763, 1.367, 19.78], [1.017, 6.033, 14.004], [9.427, 5.943, 21.472], [7.69, 8.783, 23.493], [7.637, 1.858, 19.859], [5.934, 3.195, 14.145], [0.66, 7.016, 19.829], [2.434, 4.694, 23.06], [7.622, 4.56, 19.679], [7.68, 2.1, 21.985], [9.922, 9.46, 18.372], [9.378, 5.626, 19.311], [9.432, 4.694, 23.062], [4.375, 7.312, 19.692], [5.99, 4.359, 17.735], [5.938, -0.568, 23.076], [2.439, 0.69, 21.496], [2.565, 0.567, 19.412], [9.435, 8.471, 21.67], [2.438, -0.568, 23.074], [9.426, 7.056, 17.738], [0.829, 7.982, 18.016], [7.862, 8.409, 18.17], [7.652, 7.12, 19.764], [7.634, 3.174, 16.077], [3.277, 9.507, 11.914], [5.556, 0.374, 12.432], [7.338, 0.783, 14.765], [6.302, 6.933, 17.488], [3.11, 0.601, 16.285], [1.834, 4.431, 15.738], [7.062, 8.841, 15.131], [4.42, 3.321, 16.094], [1.627, 2.638, 14.252], [8.762, 4.362, 16.095], [6.814, 2.267, 12.239], [9.551, 7.156, 14.936], [4.776, 6.151, 15.491], [2.392, 9.154, 18.697], [7.968, 5.45, 15.46], [2.8, 8.503, 12.714], [0.885, 8.22, 15.997], [9.538, 1.512, 15.063], [5.747, 9.263, 18.233]]}, "run_times": ["melt and quench of 2 cells with the learned potential PET-MAD, 64 runs (164 atoms): 2,577 to 6,967 s each on 4 vCPUs (AMD EPYC, Intel Xeon).", "r²SCAN relaxation, 128 runs (164 atoms): 108 to 1,309 s each on 16 vCPUs (AMD EPYC, Intel Xeon).", "HSE06 single point, 4 runs (164 atoms): 462 to 639 s each on 16 vCPUs (AMD EPYC)."]}